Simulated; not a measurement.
{"formula": "Mn2Fe4GeSi", "space_group": "P-4m2", "property": "plasma frequency and Fermi velocity", "method": {"name": "r²SCAN", "program": "The DFT code and BoltzTraP2 26.3.1", "known_error": "In our tests on 28 metals, its plasma frequencies missed the measured ones by 13% in the median and were mostly too high, most of all in the magnets Fe and FeSn, at 1.7 and 2.6 times the measured."}, "notes": ["The sums over the Fermi surface are at 300 K, without spin–orbit coupling. The plasma frequency is Drude's, unscreened. All electrons are taken to have one mean free path λ, which isn't calculated. Correlations that make electrons heavier are left out.", "These are the figures of the magnetic order that is given, and can change much with that order.", "The remaining notes are on the crystal's structure and ground state.", "r²SCAN puts the magnetic metals Cr, Fe and Co too low in energy beside many of their compounds, so one that has been made can seem unstable, most of all where that element is among its competing phases.", "r²SCAN can give a metal moments that are too large, or that the real one lacks, and can choose the wrong order."], "caution": "Some of these results are doubtful; see the notes after them.", "values": {"plasma_frequency_eV": 4.88, "rms_fermi_velocity_1e5_m_per_s": 4.21, "resistivity_times_mean_free_path_1e-16_ohm_m2": 10.6, "lowest_plasma_frequency_eV": 4.63, "highest_plasma_frequency_eV": 5.35, "resistivity_times_mean_free_path_along_best_axis_1e-16_ohm_m2": 10.5, "resistivity_times_mean_free_path_along_worst_axis_1e-16_ohm_m2": 10.7, "spin_polarisation_of_current_percent": 62}, "structure": {"cell": {"a": 3.779, "c": 6.72}, "sites": [["Mn", "2g", 0, 0.5, 0.2554], ["Fe", "1a", 0, 0, 0], ["Fe", "1c", 0.5, 0.5, 0.5], ["Fe", "2g", 0, 0.5, 0.7423], ["Ge", "1b", 0.5, 0.5, 0], ["Si", "1d", 0, 0, 0.5]], "relaxed_in": "r²SCAN", "starting_structure": "a calculated one from the Open Quantum Materials Database"}, "ground_state": {"method": "r²SCAN", "program": "dft", "energy_above_hull_meV_per_atom": 73, "magnetic_order": "ferromagnetic"}, "notes_on_the_results": {"notes": ["The plasma frequency is 4.63 eV in the ab plane and 5.35 along c, with a root mean square of 4.88.", "The resistivity times λ is 10.7 × 10⁻¹⁶ Ω m² in the ab plane and 10.5 along c, with a harmonic mean of 10.6.", "The mean plasma frequency is 4.40 eV for the majority spin and 2.12 eV for the minority spin, which add in squares. In these sums the two spins have 0.29 and 0.33 states per eV and atom, with root-mean-square velocities of 5.53 and 2.51 × 10⁵ m/s. With one relaxation time, the current's spin polarisation is 62%, in favour of the majority spin.", "A check of the slopes at some points suggests that the interpolation makes the plasma frequency about 3% too low.", "The remaining notes are on the crystal's structure and ground state.", "The crystal's relaxation moved far from the starting structure."]}, "run_times": {"this_property": ["r²SCAN single point with band energies, 33 runs (8 atoms, 968 k-points, spin-polarised): from 17 s (bands at 196 k-points) to 64 s (bands at 540 k-points) on 16 vCPUs, summing to 18 min.", "BoltzTraP2, band interpolation and Boltzmann transport, 4 runs (8 atoms, 12 bands): from 10 s (84 irreducible k-points) to 29 s (1,274 irreducible k-points) on 4 vCPUs (AMD EPYC), summing to 65 s.", "BoltzTraP2, band interpolation and Boltzmann transport, 2 runs (8 atoms, 12 bands): 59 s (3,240 irreducible k-points) and 6.3 min (8,750 irreducible k-points) on 32 vCPUs (AMD EPYC).", "Together these used 8.7 vCPU-hours."]}}